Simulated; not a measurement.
{"formula": "KNa2AuO2", "space_group": "Pnnm", "property": "lattice thermal conductivity", "of": {"temperature_K": 300}, "method": {"name": "the phonons' Boltzmann equation with three-phonon, four-phonon and isotope scattering, and wave-like tunnelling between branches, on forces from r²SCAN", "program": "The DFT code, phono3py 4.13 and FourPhonon 1.3, with our own scripts for the force constants", "known_error": "In our test of r²SCAN near 300 K on 44 crystals that are bonded in three dimensions, it lay typically 13% above single crystals' measured values and 50% above polycrystals', and one in ten was off by a factor of 2."}, "notes": ["The conductivity is a mean over directions, for the perfect lattice as it is at 0 K, whether or not that survives to this temperature.", "The force constants were fitted to the forces in 118 randomly displaced supercells, with Born charges found by perturbation theory with r²SCAN.", "The strongest bonds set the cubic forces' share, which says little of a loosely held atom.", "The carriers' medians are weighted by the heat that each mode carries, and that of the free path needn't be the product of the other two. These medians follow whichever modes still carry the heat, so more scattering can raise them.", "Branches are counted from the lowest at each wavevector.", "The phonons' mesh has 825 wavevectors, and a listed mode's share of the heat is that of all its equivalent wavevectors together. The modes nearest Γ also stand for the longer waves that the mesh misses, so their shares, and those of the lowest frequencies, depend on the mesh.", "Tunnelling between branches is in the conductivity, and is left out of the shares of the heat and of the medians.", "Wavevectors q are in the reciprocal axes of the conventional cell.", "The values leave out spin–orbit coupling.", "The remaining notes are on the crystal's structure and ground state.", "In our tests on compounds of Rh, Ir, Pd, Pt or Au with oxygen or a halogen, the gap in r²SCAN was typically 30 to 50% narrower than HSE06's, which may itself be too wide.", "With spin–orbit coupling a gap in r²SCAN is usually too narrow, so it needn't be nearer the real one than the gap without."], "values": {"conductivity_W_per_m_K": 2.3, "conductivity_by_axis_W_per_m_K": {"a": 2.4, "b": 2.0, "c": 2.4}, "isotopically_pure_conductivity_W_per_m_K": 2.3, "conductivity_in_100_nm_grains_W_per_m_K": 1.8, "conductivity_by_axis_within_one_100_nm_grain_W_per_m_K": {"a": 1.9, "b": 1.6, "c": 2.0}, "frequency_below_which_heat_is_carried_in_100_nm_grains_cm-1": {"50%": 51, "90%": 203}, "percent_of_heat_by_the_lowest_three_branches_in_100_nm_grains": 54, "lattice_thermal_diffusivity_mm2_per_s": 1.1, "isochoric_heat_capacity_MJ_per_m3_K": 2.05, "heat_carriers": {"median_free_path_nm": 13, "median_speed_km_per_s": 1.8, "median_lifetime_ps": 8.1, "percent_of_heat_capacity_that_carries_half_the_heat": 1.8}, "frequency_below_which_heat_is_carried_cm-1": {"50%": 45, "90%": 181}, "percent_of_heat_by_frequency_cm-1": {"0 to 25": 24, "25 to 50": 34, "50 to 75": 16, "75 to 100": 4, "100 to 125": 4, "125 to 150": 4, "150 to 175": 4, "175 to 200": 2, "200 to 225": 2, "225 to 250": 2, "over 250": 3}, "percent_of_heat_by_branch": {"1": 24, "2": 19, "3": 20, "4": 5, "5": 3, "6": 3, "7 to 36": 26}, "modes_that_carry_the_most_heat": [{"branch": 1, "at": "q = (1/11, 0, 1/15)", "equivalent_wavevectors": 4, "frequency_cm-1": 15, "speed_km_per_s": 1.9, "lifetime_ps": 86, "percent_of_heat": 2.2}, {"branch": 3, "at": "q = (0, 0, 1/15)", "equivalent_wavevectors": 2, "frequency_cm-1": 21, "speed_km_per_s": 3.6, "lifetime_ps": 40, "percent_of_heat": 2.0}, {"branch": 2, "at": "q = (0, 1/5, 0)", "equivalent_wavevectors": 2, "frequency_cm-1": 19, "speed_km_per_s": 2.7, "lifetime_ps": 52, "percent_of_heat": 1.9}, {"branch": 3, "at": "q = (1/11, 0, 0)", "equivalent_wavevectors": 2, "frequency_cm-1": 19, "speed_km_per_s": 3.4, "lifetime_ps": 41, "percent_of_heat": 1.8}, {"branch": 2, "at": "q = (1/11, 1/5, 1/15)", "equivalent_wavevectors": 8, "frequency_cm-1": 23, "speed_km_per_s": 2.2, "lifetime_ps": 24, "percent_of_heat": 1.5}, {"branch": 1, "at": "q = (0, 1/5, 1/15)", "equivalent_wavevectors": 4, "frequency_cm-1": 14, "speed_km_per_s": 1.5, "lifetime_ps": 81, "percent_of_heat": 1.4}, {"branch": 1, "at": "q = (1/11, 1/5, 1/15)", "equivalent_wavevectors": 8, "frequency_cm-1": 17, "speed_km_per_s": 1.9, "lifetime_ps": 31, "percent_of_heat": 1.4}, {"branch": 3, "at": "q = (1/11, 1/5, 1/15)", "equivalent_wavevectors": 8, "frequency_cm-1": 38, "speed_km_per_s": 3.1, "lifetime_ps": 11, "percent_of_heat": 1.4}], "heat_capacity_weighted_anharmonic_linewidth_percent_of_frequency": 3.3, "cubic_forces_at_classical_thermal_displacements_percent_of_harmonic": 25, "four_phonon_percent_of_heat_carrying_phonons_scattering": 9, "tunnelling_percent_of_conductivity": 9}, "structure": {"cell": {"a": 5.476, "b": 10.006, "c": 3.914}, "sites": [["K", "2a", 0, 0, 0], ["Na", "4g", 0.4104, 0.2304, 0], ["Au", "2c", 0, 0.5, 0], ["O", "4g", 0.249, 0.6477, 0]], "relaxed_in": "r²SCAN", "starting_structure": "a measured one from the Crystallography Open Database"}, "ground_state": {"method": "r²SCAN", "program": "dft", "energy_above_hull_meV_per_atom": 0, "magnetic_order": "none"}, "notes_on_the_results": {"notes": ["The conductivity would be 10% higher without four-phonon scattering, and 1% lower in the relaxation-time approximation.", "Our own correction for the longest sound waves, which phono3py's mesh samples poorly, gives 9% of the conductivity.", "The grains' walls are taken to scatter every phonon. The conductivity in grains includes 0.20 W/(m K) of tunnelling, which was calculated again with the walls' scattering added to the modes' widths. The values by axis within one grain include tunnelling.", "Tunnelling isn't calculated again for the mean values without four-phonon scattering and with one isotope of each element, but is held at 0.20 W/(m K).", "By the fitted force constants, the lowest optical mode at Γ is 53 cm⁻¹, with 60% of its kinetic energy on Au and 34% on K; and the lowest mode of the waves that double the cell, at q = (0, 1/2, 0), is 37 cm⁻¹, moving the atoms mostly along c, with 67% of its kinetic energy on Au, 13% on Na and 10% on K. Under 40 cm⁻¹ the fit can be off by tens of cm⁻¹, and can hide a weak instability. A mode can be low because its atoms are heavy, so these shares needn't show which atom is held most loosely.", "A separate calculation of its harmonic spectrum, by frozen waves, found no imaginary mode at its own wavevectors."]}, "run_times": {"this_property": ["Drawing of randomly displaced supercells: 1 s on 4 vCPUs (AMD EPYC).", "r²SCAN single point, 42 runs: from 13 s (36 atoms, 6 k-points) to 24 s (36 atoms, 12 k-points) on 4 vCPUs (AMD EPYC), summing to 13 min.", "r²SCAN single point, 80 runs: from 8 s (60 atoms, 4 k-points) to 19 s (60 atoms, 10 k-points) on 16 vCPUs (AMD EPYC), summing to 17 min.", "r²SCAN DFPT permittivity and Born charges with their ground state (12 atoms, 105 k-points, further k-points of its own for the field's response): 19 s on 16 vCPUs (AMD EPYC).", "phono3py and FourPhonon, phonon Boltzmann transport with three-phonon scattering and randomly sampled four-phonon processes, after a fit of force constants to given forces (12 atoms, 825 three-phonon q-points): 4.4 min on 16 vCPUs (AMD EPYC).", "Together these used 6.5 vCPU-hours."]}}